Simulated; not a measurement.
{"formula": "SiC", "crystal": "4H-SiC", "space_group": "P6_3mc", "property": "how much a point defect lowers the lattice thermal conductivity", "of": {"defect": "Cr on C's site", "site": "2a (0, 0, 0.1874)", "charge": 0, "unpaired_electrons": 2, "guest's_distance_from_that_site_in_r²SCAN_Å": 1.07, "masses_amu": {"Cr": 52.0, "C": 12.0}, "1e20_per_cm3_as_percent_of_the_atoms": 0.1}, "series": ["Defects on C's site in 4H-SiC, at a charge of 0, as scatterers of heat", "Cr on C's site in 4H-SiC, at each charge, as a scatterer of heat", "Cr on C's site in different crystals, at a charge of 0, as a scatterer of heat"], "method": {"programs": "VASP 6.6.1 for the forces, phono3py 4.13 for three-phonon scattering and the Boltzmann equation, FourPhonon 1.3 for four-phonon scattering, and our own scripts for the sum over the three lowest branches, isotope scattering (by Tamura's formula), relaxations, force constants and T-matrix", "steps": ["The defect's spin and starting structure were taken from a separate search of ours in VASP, among several structures. By that search's energies in r²SCAN, set against HSE06's band edges, this is its stable charge for Fermi levels from 2.14 to 2.89 eV above the valence-band top, in a gap of 3.14 eV.", "It was relaxed in r²SCAN in supercells of 72 and 256 sites, and from r²SCAN's structure in HSE06 and in PBEsol in 72, each at that method's own lattice constants, with its spin held. Since one k-point can distort a defect in the small supercell, r²SCAN relaxed it there with 3 symmetric ones, and the force that one alone then leaves was taken out of the other two methods' relaxations. Its distances and stretching constants are given for the large supercell in r²SCAN, and for the small one in the other two. ", "In each of those, force constants were calculated for the guest and its first neighbours, and for any far-moved or spin-bearing atoms and their neighbours, by moves of ±0.02 Å, with symmetry used for equivalent atoms. In r²SCAN's small supercell that was done for the nearest 21 atoms, out to about the second neighbours, and every method takes the outer ones' part from there. HSE06 and PBEsol take the change from the small supercell to the large one from r²SCAN. Further out, to about 8 Å, the change in the force constants comes from the defect's strain and the pure crystal's third-order constants.", "Each phonon's rate of scattering is the T-matrix's, which holds to all orders for one defect in an endless crystal (after Mingo and others, 2010). It's averaged over the defect's orientations, multiplied by the concentration, and added to the phonon's other rates. A rate that is given for a frequency is a weighted mean over the phonons within about 12% of it, each scaled to it as the fourth power (or within about 20% and as the square, for the pure crystal's). So near a sharp resonance it can be far from the rate at that very frequency. Mass and bonds interfere, so their separate parts don't add up to the whole. A resonance here is a frequency at which one scattering channel's phase shift rises through an odd multiple of π/2, where that channel scatters as strongly as it can. It may be sharp or very broad, and is counted only if the shift goes on by at least 0.1π before it falls back. The shifts are found with the crystal's spectrum smoothed over about 0.2% of its highest frequency, so a resonance that needs a sharper feature of that spectrum, such as a flat band's edge, isn't counted. In 200 tests on coarser grids of frequencies and wavevectors, 96% gave the same result within 3%. In the others the lowest resonance moved by up to 60%, or was found on only one grid.", "The pure crystal was relaxed in each method, at 0 K and with no thermal expansion. HSE06's was relaxed in r²SCAN with the hybrid's change in the forces and stress added, as found in a supercell of 72 atoms.", "Its harmonic force constants come from moving each atom by ±0.02 Å, in r²SCAN in a supercell of 256 atoms. HSE06's and PBEsol's are those, plus the method's own difference from r²SCAN in 72 atoms. Each supercell has one k-point, away from Γ, and a cutoff of 420 eV. The dipoles' long-range part has VASP's Born charges in PBEsol, and the electronic permittivity in r²SCAN from our DFT code. It's multiplied by 1.02 in HSE06 and 0.92 in PBEsol, as fitted to their distant force constants.", "Its third- and fourth-order constants were fitted to the forces in small, randomly shaken supercells, in r²SCAN and in PBEsol. HSE06 has no fit of its own. It takes r²SCAN's, with the third order multiplied by 1.03, the ratio of the two methods' cubic forces in one shaken supercell.", "The conductivity is the lattice's alone, with three-phonon, four-phonon and natural isotope scattering, and is a mean over directions unless one is named. Relaxation times were summed over a mesh of 3,703 wavevectors, except in the three lowest branches, which our own script summed over 6,000 distinct ones that crowd towards Γ. There the three- and four-phonon rates are interpolated, with the three-phonon ones near Γ calculated on meshes two and four times as fine. For longer waves than were calculated, both are taken to fall as the square of the frequency. What the full solution of the Boltzmann equation adds to the relaxation times' result was taken from a mesh of 1,125 wavevectors, and the tunnelling between branches was added."], "known_error": "This method missed our pass mark against measurements at 300 K. For 11 impurities that give few free carriers, r²SCAN's added thermal resistivity is typically off by a factor of 1.6, either way, where the mark was 1.5. The worst three are off by 2.5 to 3, and the conductivity itself typically by 22%. Of 21 pairs of their samples that differ clearly, 15 are in the right order. A twelfth impurity gave no result. The change in the force constants is cut off beyond the nearest atoms, in every method alike. Against r²SCAN's own forces for a frozen sound wave, on ten dopants, that put the bonds' part of the scattering off by about 10% in the middle of the acoustic band, and by a typical factor of 1.5 (2.7 at worst) at the lowest frequencies tested, either way. Against published calculations of 12 defects, r²SCAN's added resistivity is within 40% for nine. For three shallow dopants it's about two to four times smaller than theirs, which we haven't explained."}, "results": {"r²SCAN": {"mean_conductivity_at_300_K_W_per_m_K": {"pure": 412, "1e17 per cm³": 410, "1e18 per cm³": 392, "1e19 per cm³": 299, "1e20 per cm³": 149, "1e21 per cm³": 53.4}, "defects_per_cm3_that_lower_it_by": {"a tenth": 2.3e+18, "half": 4e+19}, "with_1e20_defects_per_cm3": {"fall_at_300_K_percent": 64, "added_thermal_resistivity_at_300_K_m_K_per_kW": 4.3, "conductivity_at_300_K_with_part_of_the_scattering_W_per_m_K": {"the change of mass alone": 235, "the change of the bonds alone": 178}, "other_conductivities_W_per_m_K": {"across c, at 300 K": {"pure": 438, "with_defects": 151}, "along c, at 300 K": {"pure": 360, "with_defects": 145}, "at 200 K": {"pure": 898, "with_defects": 249}, "at 400 K": {"pure": 260, "with_defects": 110}, "at 600 K": {"pure": 150, "with_defects": 76.8}, "with boundaries that limit free paths to 20 nm, at 300 K": {"pure": 32.1, "with_defects": 21.2}, "with boundaries that limit free paths to 100 nm, at 300 K": {"pure": 93.8, "with_defects": 39.4}, "with boundaries that limit free paths to 1000 nm, at 300 K": {"pure": 233, "with_defects": 68.2}}, "below_which_half_of_the_heat_is_carried_by_relaxation_times_at_300_K": {"frequency_THz": {"pure": 5.1}, "free_path_nm": {"pure": 700}}, "mean_scattering_rates_of_phonons_at_300_K_per_ns": {"2 THz": {"by_the_defects": 0.64, "by_their_mass_alone": 0.16, "by_their_bonds_alone": 0.44, "in_the_pure_crystal": 1.9}, "3 THz": {"by_the_defects": 4.2, "by_their_mass_alone": 0.92, "by_their_bonds_alone": 2.5, "in_the_pure_crystal": 6.6}, "4 THz": {"by_the_defects": 23, "by_their_mass_alone": 3.7, "by_their_bonds_alone": 10, "in_the_pure_crystal": 6.6}, "6 THz": {"by_the_defects": 360, "by_their_mass_alone": 44, "by_their_bonds_alone": 130, "in_the_pure_crystal": 22}, "8 THz": {"by_the_defects": 210, "by_their_mass_alone": 120, "by_their_bonds_alone": 200, "in_the_pure_crystal": 30}, "12 THz": {"by_the_defects": 170, "by_their_mass_alone": 46, "by_their_bonds_alone": 170, "in_the_pure_crystal": 100}}}, "lowest_resonance": {"frequency_THz": 5.6}, "the_guest's_neighbours": [{"to": "3 Si", "distance_Å": 2.14, "stretching_constant_eV_per_Å2": 15.7}, {"to": "1 C", "distance_Å": 2.28, "stretching_constant_eV_per_Å2": 4.0}, {"to": "2 C", "distance_Å": 2.3, "stretching_constant_eV_per_Å2": 3.4}, {"to": "1 Si", "distance_Å": 2.64, "stretching_constant_eV_per_Å2": 0.0}], "C's_neighbours_in_the_pure_crystal": [{"to": "4 Si", "distance_Å": 1.89, "stretching_constant_eV_per_Å2": 10.1}], "principal_stiffnesses_against_moving_that_atom_alone_eV_per_Å2": {"Cr": [12.2, 27.8, 28.0], "C in the pure crystal": [25.3, 25.3, 25.5]}}, "HSE06": {"mean_conductivity_at_300_K_W_per_m_K": {"pure": 454, "1e17 per cm³": 450, "1e18 per cm³": 425, "1e19 per cm³": 313, "1e20 per cm³": 151, "1e21 per cm³": 52.7}, "defects_per_cm3_that_lower_it_by": {"a tenth": 1.8e+18, "half": 3.2e+19}, "with_1e20_defects_per_cm3": {"fall_at_300_K_percent": 67, "added_thermal_resistivity_at_300_K_m_K_per_kW": 4.4, "conductivity_at_300_K_with_part_of_the_scattering_W_per_m_K": {"the change of mass alone": 251, "the change of the bonds alone": 176}, "other_conductivities_W_per_m_K": {"across c, at 300 K": {"pure": 482, "with_defects": 154}, "along c, at 300 K": {"pure": 396, "with_defects": 146}, "at 200 K": {"pure": 973, "with_defects": 245}, "at 400 K": {"pure": 287, "with_defects": 113}, "at 600 K": {"pure": 165, "with_defects": 79.6}, "with boundaries that limit free paths to 20 nm, at 300 K": {"pure": 33.0, "with_defects": 21.7}, "with boundaries that limit free paths to 100 nm, at 300 K": {"pure": 98.2, "with_defects": 40.3}, "with boundaries that limit free paths to 1000 nm, at 300 K": {"pure": 251, "with_defects": 68.3}}, "below_which_half_of_the_heat_is_carried_by_relaxation_times_at_300_K": {"frequency_THz": {"pure": 5.1}, "free_path_nm": {"pure": 820}}, "mean_scattering_rates_of_phonons_at_300_K_per_ns": {"2 THz": {"by_the_defects": 0.73, "by_their_mass_alone": 0.16, "by_their_bonds_alone": 0.52, "in_the_pure_crystal": 1.8}, "3 THz": {"by_the_defects": 5.1, "by_their_mass_alone": 0.93, "by_their_bonds_alone": 3.2, "in_the_pure_crystal": 6.0}, "4 THz": {"by_the_defects": 32, "by_their_mass_alone": 3.7, "by_their_bonds_alone": 14, "in_the_pure_crystal": 5.9}, "6 THz": {"by_the_defects": 330, "by_their_mass_alone": 44, "by_their_bonds_alone": 190, "in_the_pure_crystal": 20}, "8 THz": {"by_the_defects": 210, "by_their_mass_alone": 110, "by_their_bonds_alone": 190, "in_the_pure_crystal": 30}, "12 THz": {"by_the_defects": 170, "by_their_mass_alone": 45, "by_their_bonds_alone": 170, "in_the_pure_crystal": 91}}}, "lowest_resonance": {"frequency_THz": 5.2}, "the_guest's_neighbours": [{"to": "3 Si", "distance_Å": 2.13}, {"to": "1 C", "distance_Å": 2.24}, {"to": "2 C", "distance_Å": 2.29}, {"to": "1 Si", "distance_Å": 2.65}], "C's_neighbours_in_the_pure_crystal": [{"to": "4 Si", "distance_Å": 1.88, "stretching_constant_eV_per_Å2": 10.6}], "principal_stiffnesses_against_moving_that_atom_alone_eV_per_Å2": {"Cr": [12.6, 27.0, 28.1], "C in the pure crystal": [26.1, 26.1, 26.2]}}, "PBEsol": {"mean_conductivity_at_300_K_W_per_m_K": {"pure": 415, "1e17 per cm³": 412, "1e18 per cm³": 389, "1e19 per cm³": 289, "1e20 per cm³": 141, "1e21 per cm³": 50.1}, "defects_per_cm3_that_lower_it_by": {"a tenth": 1.8e+18, "half": 3.4e+19}, "with_1e20_defects_per_cm3": {"fall_at_300_K_percent": 66, "added_thermal_resistivity_at_300_K_m_K_per_kW": 4.7, "conductivity_at_300_K_with_part_of_the_scattering_W_per_m_K": {"the change of mass alone": 232, "the change of the bonds alone": 167}, "other_conductivities_W_per_m_K": {"across c, at 300 K": {"pure": 440, "with_defects": 143}, "along c, at 300 K": {"pure": 363, "with_defects": 136}, "at 200 K": {"pure": 888, "with_defects": 229}, "at 400 K": {"pure": 262, "with_defects": 105}, "at 600 K": {"pure": 151, "with_defects": 73.6}, "with boundaries that limit free paths to 20 nm, at 300 K": {"pure": 31.6, "with_defects": 20.9}, "with boundaries that limit free paths to 100 nm, at 300 K": {"pure": 92.0, "with_defects": 38.6}, "with boundaries that limit free paths to 1000 nm, at 300 K": {"pure": 230, "with_defects": 65.3}}, "below_which_half_of_the_heat_is_carried_by_relaxation_times_at_300_K": {"frequency_THz": {"pure": 4.9}, "free_path_nm": {"pure": 850}}, "mean_scattering_rates_of_phonons_at_300_K_per_ns": {"2 THz": {"by_the_defects": 0.79, "by_their_mass_alone": 0.18, "by_their_bonds_alone": 0.55, "in_the_pure_crystal": 2.2}, "3 THz": {"by_the_defects": 5.7, "by_their_mass_alone": 1.1, "by_their_bonds_alone": 3.4, "in_the_pure_crystal": 6.0}, "4 THz": {"by_the_defects": 39, "by_their_mass_alone": 4.6, "by_their_bonds_alone": 15, "in_the_pure_crystal": 5.8}, "6 THz": {"by_the_defects": 270, "by_their_mass_alone": 60, "by_their_bonds_alone": 190, "in_the_pure_crystal": 23}, "8 THz": {"by_the_defects": 190, "by_their_mass_alone": 90, "by_their_bonds_alone": 170, "in_the_pure_crystal": 35}, "12 THz": {"by_the_defects": 170, "by_their_mass_alone": 43, "by_their_bonds_alone": 170, "in_the_pure_crystal": 100}}}, "lowest_resonance": {"frequency_THz": 5.0}, "the_guest's_neighbours": [{"to": "3 Si", "distance_Å": 2.15}, {"to": "1 C", "distance_Å": 2.22}, {"to": "2 C", "distance_Å": 2.25}, {"to": "1 Si", "distance_Å": 2.73}], "C's_neighbours_in_the_pure_crystal": [{"to": "4 Si", "distance_Å": 1.89, "stretching_constant_eV_per_Å2": 10.2}], "principal_stiffnesses_against_moving_that_atom_alone_eV_per_Å2": {"Cr": [10.5, 27.1, 27.3], "C in the pure crystal": [24.3, 24.3, 24.3]}}}, "agreement": "At 300 K, 1e20 of these defects per cm³ lower the mean conductivity by 64% in r²SCAN, 67% in HSE06 and 66% in PBEsol. So the methods agree closely on the added resistivity, whose largest value is 1.10 times the smallest. Beside that of the C that it replaces, the guest's mean stiffness is 11% lower in r²SCAN, 14% lower in HSE06 and 11% lower in PBEsol. In every method the change of the bonds alone scatters more than that of mass. The lowest resonance is at 5.6 THz in r²SCAN, 5.2 THz in HSE06 and 5.0 THz in PBEsol.", "structure": {"host": {"cell_in_Å": {"r²SCAN": {"a": 3.076, "c": 10.071}, "HSE06": {"a": 3.069, "c": 10.048}, "PBEsol": {"a": 3.079, "c": 10.08}}, "sites_in_r²SCAN": [["Si", "2a", 0.0, 0.0, 0.0], ["Si", "2b", 0.3333, 0.6667, 0.25], ["C", "2a", 0.0, 0.0, 0.1874], ["C", "2b", 0.3333, 0.6667, 0.4381]], "starting_structure": "a calculated one from the Alexandria database"}, "the_guest's_place_in_r²SCAN_as_fractions_of_the_cell": [0.378, 0.189, 0.151], "nearby_atoms_in_r²SCAN_in_Å_from_the_guest_with_x_along_a_and_y_in_the_plane_of_a_and_b": [["Cr", 0.0, 0.0, 0.0], ["Si", -1.02, -0.59, -1.78], ["Si", -0.99, 1.49, 1.17], ["Si", 0.79, -1.6, 1.17], ["C", 0.64, 0.37, -2.16], ["C", 2.2, -0.52, 0.38], ["C", 0.65, 2.17, 0.38], ["Si", -2.15, -1.24, 0.88], ["Si", 2.2, -0.53, -1.54], ["Si", 0.64, 2.17, -1.54], ["Si", 2.2, 1.27, 1.03], ["C", -2.48, 2.24, 0.37], ["C", 0.7, -3.26, 0.37]]}, "notes": {"on all the methods": ["These values are for this defect alone, spread at random, with no clusters or precipitates. The higher concentrations may be far more than the crystal can dissolve.", "Scattering by the defect's spin, or by its hopping between equivalent distortions, is left out.", "In r²SCAN the guest has moved 1.1 Å off the site of the C that it replaces, so it isn't a plain substitution, and is more like an interstitial beside a vacancy.", "Spin–orbit coupling is left out.", "In r²SCAN, the added resistivity at 1e20 per cm³ changes by 3.3% without the finest mesh of wavevectors, by relaxation times, and by 5.5% if the second neighbours' own force constants come from the strain alone.", "In the small supercell, one k-point leaves a force of up to 0.18 eV/Å in r²SCAN on the structure that was relaxed with several. So the defect feels its periodic images strongly there, and the other methods' differences from r²SCAN are less sure.", "The pure crystal's own force constants and scattering rates were calculated once beforehand, in 392 core-hours, which the runs below leave out."]}, "run_times": ["r²SCAN relaxation in VASP, 3 runs (72 to 256 atoms): 904 to 3,682 s each on 32 vCPUs (AMD EPYC, Intel Xeon).", "r²SCAN relaxation in VASP (72 atoms): 111 s on 16 vCPUs (AMD EPYC).", "r²SCAN force constants in VASP, 3 runs (72 atoms): 1,859 to 3,549 s each on 16 vCPUs (AMD EPYC).", "the change in the force constants, and the supercell's stability, 4 runs: 2 to 3 s each on 4 vCPUs (AMD EPYC, Intel Xeon).", "r²SCAN force constants in VASP, 5 runs (256 atoms): 5,249 to 8,154 s each on 32 vCPUs (AMD EPYC, Intel Xeon).", "the T-matrix, and the Boltzmann equation in phono3py, 3 runs: 257 to 362 s each on 16 vCPUs (AMD EPYC, Intel Xeon).", "the scattering's phase shifts, for any resonances, 3 runs: 73 to 84 s each on 16 vCPUs (AMD EPYC, Intel Xeon).", "HSE06 relaxation in VASP (72 atoms): 873 s on 16 vCPUs (Intel Xeon).", "HSE06 single point, with the orbitals' phases, in VASP (72 atoms): 445 s on 16 vCPUs (Intel Xeon).", "HSE06 force constants in VASP, 3 runs (72 atoms): 1,270 to 3,061 s each on 16 vCPUs (AMD EPYC).", "PBEsol relaxation in VASP (72 atoms): 178 s on 16 vCPUs (AMD EPYC).", "PBEsol force constants in VASP (72 atoms): 1,413 s on 16 vCPUs (AMD EPYC)."]}